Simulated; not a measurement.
{"series": "The resistance of the (41-51) twin boundary in hcp conductors", "what_changes": "the conductor, and with it any crystal structure and the boundary's lowest form, such as which element lies on its plane", "about": "These values are gathered from the members' own records, and the series may have further members that aren't given here. A pair of members is compared in the methods that have both. The methods disagree on it if two put it in opposite orders, each by more than any stated margin, and it's otherwise too close to tell if one is within that margin. Signs are counted likewise. A percentage is null where the mean size is within the margin. Agreement between methods doesn't show that they're right.", "quantities": [{"quantity": "the specific resistance at 300 K, in fΩ m²", "methods_and_checks": [{"for": ["Co (hcp)"], "about": "The resistance leaves out the perfect crystals' ballistic one. In a magnet each spin's resistance is found alone, and the two are combined in parallel. This method missed its lab check. As a share of what measured polycrystals show for each boundary crossed, which is itself uncertain by up to twofold, the median resistance of clean coincidence boundaries was about 90% in Al, 20% in Cu and 20% in Ni. Against less certain measurements it was about 50% in Au and 80% in Mo. Aluminium's coherent twin resisted 9 times as much as in its one measurement, in each of two programs. Earlier studies by this method missed too, as real boundaries in bulk metals resisted more than the calculated ones."}, {"for": ["Ru (hcp)"], "about": "Landauer transmission from plane-wave DFT, in r²SCAN, PBEsol and LAK (the meta-GGA of Lebeda, Aschebrock and Kümmel), across one flat, ordered boundary that r²SCAN relaxed from potentials' proposals. The resistance leaves out the perfect crystals' ballistic one. This method missed its lab check. As a share of what measured polycrystals show for each boundary crossed, which is itself uncertain by up to twofold, the median resistance of clean coincidence boundaries was about 90% in Al, 20% in Cu and 20% in Ni. Against less certain measurements it was about 50% in Au and 80% in Mo. Aluminium's coherent twin resisted 9 times as much as in its one measurement, in each of two programs. Earlier studies by this method missed too, as real boundaries in bulk metals resisted more than the calculated ones."}], "members": [{"member": "Co (hcp)"}, {"member": "Ru (hcp)", "r²SCAN": 0.759, "PBEsol": 0.759, "LAK": 0.771}]}]}